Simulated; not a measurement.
{"formula": "Sc14ZrIn", "space_group": "Amm2", "property": "relaxed structure and formation energy", "method": {"name": "r²SCAN", "program": "dft", "known_error": "On alloys and other crystals with few anions or none in our tests, it missed measured formation enthalpies by 0.05 eV per atom and volumes by 1.5% on average. Its competing phases and elements may have used any of our builds. Put on one zero, their energies agreed within 0.13 meV per atom in nine of ten, but about one magnetic run in fifty ended in another state."}, "notes": ["A learned potential took the relaxation's first steps, and DFT finished it. No distortion of lower symmetry was looked for, except any that an order of spins or orbitals brings, so the crystal may be unstable against one.", "The hull is built from a list of measured and predicted phases of these elements, in the same method. Most of those were relaxed by a learned potential and then loosely by DFT, which in a few left the potential's cell as it was.", "In our tests the cohesive energies of 22 transition metals missed by 0.4 eV per atom on average, and a compound carries its elements' errors in proportion.", "The states at the Fermi level are averaged over about 0.1 eV.", "A label such as Sc1 counts that element's sites, in the structure's order.", "The formation energy is relative to hcp Sc (ferromagnetic in r²SCAN, unlike the real metal; the moments lower that metal by about 40 meV per Sc atom), ω-Zr (lower in r²SCAN than its usual form) and tetragonal In.", "Our list of phases has no other structure of this formula, so none was compared.", "r²SCAN can give a metal moments that are too large, or that the real one lacks, and can choose the wrong order."], "caution": "Some of these results are doubtful; see the notes after them.", "structure": {"cell": {"a": 10.024, "b": 7.69, "c": 10.149}, "sites": [["Sc", "2a", 0, 0, 0], ["Sc", "2a", 0, 0, 0.4464], ["Sc", "4c", 0.2284, 0, 0.2192], ["Sc", "4c", 0.2776, 0, 0.6538], ["Sc", "4d", 0, 0.2034, 0.719], ["Sc", "4e", 0.5, 0.2105, 0.1576], ["Sc", "8f", 0.2539, 0.2129, 0.9366], ["Zr", "2b", 0.5, 0, 0.4233], ["In", "2b", 0.5, 0, 0.8814]], "relaxed_in": "r²SCAN", "before_relaxation": {"source": "a calculated one from the Alexandria database", "space_group": "Amm2", "cell": {"a": 9.952, "b": 7.68, "c": 10.079}, "sites": [["Sc", "2a", 0, 0, 0], ["Sc", "2a", 0, 0, 0.4481], ["Sc", "4c", 0.228, 0, 0.2217], ["Sc", "4c", 0.2767, 0, 0.659], ["Sc", "4d", 0, 0.2014, 0.7186], ["Sc", "4e", 0.5, 0.2098, 0.1629], ["Sc", "8f", 0.2535, 0.2134, 0.9426], ["Zr", "2b", 0.5, 0, 0.4297], ["In", "2b", 0.5, 0, 0.8869]]}}, "values": {"formation_energy_eV_per_atom": -0.023, "energy_above_hull_meV_per_atom": 74, "cohesive_energy_eV_per_atom": 4.05, "band_gap_eV": 0.0, "states_at_fermi_level_per_eV_per_atom": 0.89, "unenhanced_sommerfeld_coefficient_mJ_per_K2_per_mol_of_atoms": 2.1, "density_g_per_cm3": 3.55, "volume_Å3_per_atom": 24.45, "magnetic_order": "ferrimagnetic", "kind_of_order_is_decided_in_this_method": false, "net_moment_μB_per_formula_unit": 1.19, "dimensions_of_bonding": 3, "is_polar": true, "nearest_neighbours_Å": {"Sc–In": 3.01, "Sc–Sc": 3.09, "Sc–Zr": 3.15}, "neighbours": {"Sc1": "10 Sc at 3.09 to 3.25 Å", "Sc2": "12 Sc at 3.18 to 3.49 Å", "Sc3": "10 Sc at 3.13 to 3.31 Å and 1 Zr at 3.42 Å", "Sc4 and Sc7": "9 Sc at 3.09 to 3.49 Å, 1 In at 3.01 to 3.21 Å and 1 Zr at 3.23 to 3.31 Å", "Sc5": "11 Sc at 3.13 to 3.37 Å", "Sc6": "2 Zr at 3.15 and 3.26 Å, 7 Sc at 3.15 to 3.33 Å and 2 In at 3.18 and 3.24 Å", "Zr": "12 Sc at 3.15 to 3.42 Å", "In": "10 Sc at 3.01 to 3.24 Å"}, "shortest_distances_of_other_pairs_Å": {"Zr–In": 3.87}, "lowest_mixture_of_other_formulas": [{"formula": "Sc", "share_of_atoms": 0.68}, {"formula": "Sc3In", "space_group": "P6_3/mmc", "share_of_atoms": 0.25, "formation_energy_eV_per_atom": -0.382, "structure_is_from": "the Materials Project"}, {"formula": "ScZr8", "space_group": "P6/mmm", "share_of_atoms": 0.07, "formation_energy_eV_per_atom": -0.02, "structure_is_by_analogy": true}], "energy_above_that_mixture_meV_per_atom": 74}, "notes_on_the_results": {"notes": ["The magnetic order is undecided, since the lowest states are too close to rank with confidence."]}, "run_times": {"relaxation_and_ground_state": ["The learned potential PET-MAD, first guess at the structure, which DFT may not use (16 atoms): 14 s on 4 vCPUs (AMD EPYC).", "r²SCAN single point, 2 runs (16 atoms): 68 s (144 k-points, light settings) and 4.3 min (32 k-points, spin-polarised) on 4 vCPUs (Intel Xeon).", "r²SCAN single point, 61 runs (spin-polarised): from 21 s (16 atoms, 144 k-points, light settings) to 13 min (32 atoms, 72 k-points, light settings) on 16 vCPUs, summing to 2.4 h.", "r²SCAN relaxation, 2 runs (spin-polarised): 99 s (16 atoms, 96 k-points, 6 steps) and 5.5 min (32 atoms, 54 k-points, 7 steps) on 16 vCPUs (Intel Xeon).", "r²SCAN single point, 8 runs (16 atoms, 144 k-points, spin-polarised, light settings): 4.5 to 33 min each on 16 vCPUs, summing to 1.8 h.", "r²SCAN single point with band energies (16 atoms, 240 k-points, bands at 195 k-points, spin-polarised): 2.0 min on 16 vCPUs (AMD EPYC).", "Together these used 70 vCPU-hours."]}}